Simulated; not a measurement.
{"formula": "RbCuVCl6", "space_group": "C2", "property": "orbital make-up of the electronic states", "method": {"name": "r²SCAN+U+rVV10 (U = 1 eV on V), with Löwdin's projections of the states", "program": "our DFT code", "known_error": "In our tests on eleven compounds of Cr to Ni, VASP's U, which acts on other orbitals than our DFT code's, gave the d states 1 to 9 points more of the valence edge, in one made the lowest empty state another band's, and moved the d states' centre up by up to 0.4 eV and the anion's p down by up to 0.6 in the five where those were compared, while another choice of orbitals often changes a share by 10 to 60% of itself."}, "notes": ["Our DFT code projects the states on free atoms' orbitals, made orthogonal by Löwdin's method, and our own script averages over energy, so counts and shares are approximate.", "A shell's centre is the mean energy of the middle 80% of its filled states, over all its element's atoms, and its marks are the means around their 10% and 90% points. Its count includes its share of the bonds, so a formally empty shell has one too.", "Energies are from the valence-band top, and states are counted down to −12 eV, or −17 for Rb 4p, V 3d and Cl 3p. A shell may have gaps between its marks, so its centre is a mean and needn't be a level. Weight in a distant band can pull a mark far out, and the centre too.", "The U lowers the filled states of the shell that it acts on and raises the empty ones, so these figures depend on its size.", "The shares of the highest filled and the lowest empty state are means over any states that are degenerate with them. Those within 0.3 eV can differ, since a flatter band nearby can outweigh that state.", "The rest of the states lies in shells that aren't named, such as most elements' outer s, or in no orbital, as between the atoms. Most metals' empty p shells aren't projected on, so their neighbours' counts and shares take in part of that weight.", "These states are calculated without spin–orbit coupling, which would split Rb 4p.", "The remaining notes are on the crystal's structure and ground state.", "r²SCAN binds monovalent Cu in halides too weakly against divalent Cu and the metal, by 0.3 to 0.5 eV for each Cu atom in our tests against measurement. So it makes the real CuCl, CuBr and CuI unstable, and halides with less Cu too stable.", "r²SCAN+U+rVV10 can choose the wrong magnetic order, or give one to a crystal that really has none.", "With a U, an order of the d orbitals can distort a crystal far more than it really does."], "caution": "The crystal's structure or ground state is in some doubt; see the notes after the results.", "values": {"filled_shells": {"Rb 4p": {"electrons_per_atom": 6.0, "centre_eV": -9.47, "lower_mark_eV": -9.5, "upper_mark_eV": -9.4}, "Cu 3d": {"electrons_per_atom": 9.4, "centre_eV": -2.21, "lower_mark_eV": -4.2, "upper_mark_eV": -0.8}, "V 3d": {"electrons_per_atom": 3.4, "centre_eV": -1.89, "lower_mark_eV": -5.0, "upper_mark_eV": -0.1}, "Cl 3p": {"electrons_per_atom": 5.5, "centre_eV": -2.58, "lower_mark_eV": -4.3, "upper_mark_eV": -1.0}}, "shares_within_0.3_eV_of_the_valence_band_top_percent": {"V 3d": 53, "Cl 3p": 35, "Cu 3d": 10, "the rest": 1}, "shares_within_0.3_eV_of_the_conduction_band_bottom_percent": {"Cu 3d": 52, "Cl 3p": 42, "V 3d": 3, "the rest": 3}, "shares_of_the_highest_filled_state_percent": {"Cl 3p": 42, "V 3d": 38, "Cu 3d": 19, "the rest": 1}, "shares_of_the_lowest_empty_state_percent": {"Cu 3d": 53, "Cl 3p": 39, "V 3d": 4, "the rest": 4}, "other_spins_edge_below_the_valence_band_top_eV": 0.36, "other_spins_edge_above_the_conduction_band_bottom_eV": 1.84, "top_and_bottom_have_opposite_spins": false}, "structure": {"cell": {"a": 6.554, "b": 10.41, "c": 7.192, "beta": 94.4}, "sites": [["Rb", "2a", 0, 0, 0], ["Cu", "2b", 0, 0.6966, 0.5], ["V", "2b", 0, 0.3517, 0.5], ["Cl", "4c", 0.1237, 0.5338, 0.6917], ["Cl", "4c", 0.1645, 0.2177, 0.717], ["Cl", "4c", 0.1909, 0.8479, 0.667]], "relaxed_in": "r²SCAN+U+rVV10 (U = 1 eV on V)", "starting_structure": "a calculated one from the Alexandria database"}, "ground_state": {"method": "r²SCAN+U+rVV10", "program": "our DFT code", "energy_above_hull_meV_per_atom": 39, "magnetic_order": "ferrimagnetic", "kind_of_order_is_decided_in_this_method": false}, "notes_on_the_results": {"notes": ["The highest energy at which Rb 4p holds most of the states is −9.43 eV, and the next band begins 4.35 eV above that.", "The remaining notes are on the crystal's structure and ground state.", "The crystal's relaxation began in space group P312 with 9 atoms in the primitive cell, and didn't keep that symmetry.", "The magnetic order is undecided, since the lowest states are too close to rank with confidence.", "The gap depends on the order: in r²SCAN+U+rVV10 and on the same k-points, another state, with opposed spins and no net moment, has a gap that is 0.06 eV wider.", "The electrons with a U may settle in several states, and this is the lowest that a search found in this cell.", "The crystal has moments on Cu, which has no U, and in our tests on such compounds the gap in r²SCAN+U+rVV10 was typically a third of HSE06's."]}, "run_times": {"this_property": ["Our DFT code, r²SCAN+U+rVV10 single point with density of states (9 atoms, 144 k-points, 800-point k-mesh for the density of states, spin-polarised): 2.3 min on 16 vCPUs (Intel Xeon)."]}}